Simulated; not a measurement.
{"material": "amorphous Al₀.₇Y₀.₃O₁.₅ on 4H-SiC", "family": "amorphous insulators on GaN and silicon carbide", "design": {"channel": "4H-SiC", "host": "Al", "guest": "Y", "share": 0.3, "nitrogen": 0}, "what": "one cell of amorphous Al₀.₇Y₀.₃O₁.₅", "formula": "Al32Y14O69", "method": "Quenched from the melt with the learned potential PET-MAD, which also gave the vibrations, and relaxed with its cell in r²SCAN (our DFT code). The gap with vibrations is from one snapshot, so its difference from the gap at rest is noisy. A gap is at Γ. It passes over one filled level for every 20 anions, and up to as many empty ones that are spread over fewer than ten atoms. Our DFT code is version 0.2.0, and VASP is version 6.6.1, in our patched build r10. PET-MAD gives forces in two ways, as the gradient of its energy and by a quicker direct prediction, which needn't agree with it. This cell was quenched with the gradient, and the glasses in the method's own check against measurements with the direct forces. The optical permittivity is from r²SCAN in VASP.", "check_against_measurements": {"summary": "Barriers for holes were compared with 18 photoemission values from three groups, mostly of simple oxides on GaN. A change of insulator within one group's values was 0.63 eV off, against 1.03 eV for predicting no change, but among the metal oxides alone it was hardly better than predicting no change. Barriers for electrons failed the same check (1.6 eV off, no better than no change), and oxynitrides, the interface's own dipole and the other properties are unchecked.", "properties": {"barrier for holes": {"bar": "missed, with an error in a change of 0.63 eV, where 0.5 was allowed and predicting no change gives 1.03", "least_change_taken_as_resolved": "0.65 eV"}}, "failed": {"barrier for electrons": "an error in a change of 1.63 eV, against a bar of 0.50 and 1.60 for predicting no change"}}, "known_limit": "Against 12 measured cases on GaN and SiC, ten of this method's conduction edges were within about 0.8 eV, as often high as low. MgO's was about 3 eV too low, and that of an oxide of Al and Ti 1.5 eV too high. So a change in the barrier for electrons between insulators was no better than predicting none.", "caveats": ["By our own rule, a cell is partly crystallised if its cations' strongest Bragg peak is over half a perfect crystal's. Glassy ones have 0.15 to 0.4 of it, and some lie between.", "The hybrid's gaps of these glasses can miss those of real films by about 2 eV either way. Silica's is 9.9 eV against a measured 8.9 (Afanas'ev and Stesmans, 2000), and MgO's barriers on GaN are 2.3 eV for holes and 0.1 for electrons, against a measured 1.2 and 2.8 (Supardan and colleagues, 2019)."], "quench_ps": 14.1, "partly_crystallised": false, "density_g_cm3": 3.788, "optical_permittivity_zz": 3.056, "gap_ev": {"r2scan": 4.493, "hse06": 5.536, "dielectric_dependent_pbe0": 7.018, "dielectric_dependent_pbe0_with_vibrations": 6.801}, "cations": {"Al": {"anions_around": 4.594, "median_bond_angstrom": 1.793}, "Y": {"anions_around": 6.643, "median_bond_angstrom": 2.308}}, "largest_force_left_ev_angstrom": 0.05, "structure_from_learned_potential": {"lattice_angstrom": [[11.224, 0.0, 0.0], [0.0, 11.224, 0.0], [0.0, 0.0, 11.224]], "sites_fractional": [["O", 0.1763, 0.1095, 0.7698], ["Al", 0.8882, 0.4067, 0.8478], ["O", 0.135, 0.0303, 0.511], ["O", 0.0046, 0.3557, 0.4995], ["Al", 0.7653, 0.9688, 0.62], ["O", 0.4358, 0.1515, 0.2267], ["Y", 0.4414, 0.9648, 0.1688], ["Y", 0.496, 0.7716, 0.5222], ["Al", 0.9108, 0.7895, 0.0244], ["O", 0.2937, 0.3286, 0.8782], ["O", 0.0048, 0.1867, 0.6644], ["Al", 0.0801, 0.217, 0.1683], ["O", 0.1312, 0.3482, 0.0987], ["Y", 0.3204, 0.2417, 0.064], ["O", 0.6565, 0.2496, 0.124], ["Y", 0.5413, 0.6303, 0.9848], ["Al", 0.2848, 0.7538, 0.3174], ["Al", 0.0581, 0.0912, 0.3853], ["O", 0.6397, 0.787, 0.9124], ["Y", 0.1671, 0.714, 0.9722], ["O", 0.439, 0.8095, 0.331], ["O", 0.7539, 0.3333, 0.8855], ["O", 0.9792, 0.7482, 0.8921], ["O", 0.0321, 0.331, 0.862], ["O", 0.6921, 0.0925, 0.8518], ["Y", 0.1863, 0.8417, 0.575], ["O", 0.3956, 0.0627, 0.0003], ["O", 0.1408, 0.5415, 0.8801], ["Al", 0.3171, 0.5556, 0.5282], ["O", 0.7673, 0.9559, 0.464], ["O", 0.3837, 0.9281, 0.5834], ["Al", 0.8021, 0.5384, 0.103], ["O", 0.8431, 0.3547, 0.6877], ["O", 0.6207, 0.8979, 0.6485], ["O", 0.7443, 0.8997, 0.2156], ["O", 0.0501, 0.985, 0.27], ["O", 0.0956, 0.466, 0.3245], ["Al", 0.5708, 0.2259, 0.2543], ["Y", 0.2925, 0.9787, 0.8496], ["O", 0.4685, 0.343, 0.679], ["O", 0.4845, 0.5616, 0.5205], ["Al", 0.8021, 0.5222, 0.6543], ["Al", 0.1553, 0.3752, 0.4494], ["O", 0.6611, 0.4887, 0.0479], ["Al", 0.0224, 0.8299, 0.2835], ["Al", 0.5003, 0.0096, 0.6445], ["Y", 0.1701, 0.4281, 0.74], ["O", 0.5547, 0.776, 0.1282], ["O", 0.7961, 0.6969, 0.0794], ["O", 0.3019, 0.6042, 0.2699], ["O", 0.2637, 0.8722, 0.2015], ["Al", 0.0703, 0.46, 0.9992], ["O", 0.9109, 0.4744, 0.0016], ["O", 0.8375, 0.5501, 0.5047], ["Al", 0.551, 0.7163, 0.2705], ["Al", 0.5471, 0.0831, 0.9267], ["O", 0.5153, 0.6968, 0.7209], ["O", 0.3631, 0.6844, 0.9344], ["O", 0.0296, 0.8182, 0.1256], ["O", 0.1729, 0.1105, 0.106], ["Al", 0.4152, 0.4709, 0.295], ["Al", 0.3619, 0.6851, 0.7794], ["O", 0.2277, 0.265, 0.5616], ["Al", 0.0344, 0.1769, 0.8198], ["Al", 0.1464, 0.9529, 0.1262], ["O", 0.7705, 0.6851, 0.7055], ["O", 0.6076, 0.9988, 0.0537], ["O", 0.6542, 0.7341, 0.3899], ["O", 0.2576, 0.7992, 0.7569], ["Y", 0.0102, 0.6146, 0.4629], ["O", 0.8338, 0.9084, 0.7447], ["Y", 0.6726, 0.4934, 0.4135], ["O", 0.1204, 0.226, 0.3255], ["Al", 0.4365, 0.3544, 0.8341], ["Al", 0.6847, 0.8493, 0.0635], ["O", 0.134, 0.77, 0.3755], ["Y", 0.9165, 0.3437, 0.3227], ["O", 0.1189, 0.5763, 0.1015], ["O", 0.9421, 0.0963, 0.9062], ["O", 0.339, 0.5509, 0.6946], ["Al", 0.6567, 0.7786, 0.7586], ["O", 0.3208, 0.4256, 0.4234], ["Al", 0.8243, 0.0071, 0.8672], ["Al", 0.512, 0.518, 0.6798], ["O", 0.5278, 0.2585, 0.9244], ["Al", 0.9285, 0.7064, 0.7491], ["O", 0.8222, 0.9201, 0.0019], ["Al", 0.8994, 0.2611, 0.5702], ["O", 0.767, 0.3003, 0.4586], ["O", 0.1813, 0.9092, 0.9801], ["O", 0.5395, 0.5636, 0.2681], ["O", 0.0229, 0.7373, 0.6244], ["Al", 0.7688, 0.8392, 0.357], ["O", 0.9053, 0.7657, 0.3583], ["O", 0.5287, 0.347, 0.3493], ["Al", 0.1987, 0.4928, 0.2046], ["O", 0.1638, 0.5108, 0.5528], ["O", 0.5124, 0.4909, 0.8449], ["O", 0.6558, 0.4697, 0.6393], ["O", 0.3384, 0.405, 0.1755], ["Y", 0.779, 0.0856, 0.1419], ["O", 0.5461, 0.1341, 0.5656], ["O", 0.8071, 0.4881, 0.2526], ["Al", 0.6511, 0.341, 0.9988], ["O", 0.4716, 0.0413, 0.7916], ["O", 0.9181, 0.145, 0.4275], ["Al", 0.7581, 0.1288, 0.445], ["O", 0.3079, 0.7104, 0.495], ["O", 0.7785, 0.1274, 0.6103], ["O", 0.9235, 0.5411, 0.76], ["Y", 0.6711, 0.2588, 0.7175], ["O", 0.6762, 0.1251, 0.3126], ["Y", 0.4217, 0.2671, 0.505], ["Al", 0.1469, 0.1438, 0.6177], ["O", 0.9262, 0.2103, 0.1753]]}, "structure_after_r2scan": {"lattice_angstrom": [[11.483, 0.061, 0.002], [0.061, 10.929, 0.115], [0.002, 0.115, 11.222]], "sites_fractional": [["O", 0.1752, 0.109, 0.7723], ["Al", 0.8885, 0.4087, 0.8486], ["O", 0.1307, 0.0259, 0.5149], ["O", 0.0033, 0.3664, 0.4979], ["Al", 0.7697, 0.9622, 0.6211], ["O", 0.4415, 0.1488, 0.2258], ["Y", 0.4424, 0.9606, 0.167], ["Y", 0.4928, 0.7771, 0.5198], ["Al", 0.9127, 0.7917, 0.0258], ["O", 0.2996, 0.323, 0.8787], ["O", 0.0081, 0.1902, 0.664], ["Al", 0.0807, 0.217, 0.1707], ["O", 0.1332, 0.3503, 0.0995], ["Y", 0.32, 0.239, 0.0669], ["O", 0.6562, 0.2523, 0.125], ["Y", 0.5309, 0.6281, 0.9939], ["Al", 0.283, 0.754, 0.3209], ["Al", 0.0558, 0.0887, 0.388], ["O", 0.6335, 0.7821, 0.9139], ["Y", 0.1635, 0.7172, 0.9612], ["O", 0.4385, 0.8082, 0.3293], ["O", 0.7576, 0.332, 0.8859], ["O", 0.9771, 0.7527, 0.8922], ["O", 0.0322, 0.3321, 0.8627], ["O", 0.6927, 0.0867, 0.8452], ["Y", 0.1747, 0.8333, 0.5757], ["O", 0.3983, 0.0604, 0.9989], ["O", 0.1394, 0.54, 0.8749], ["Al", 0.3173, 0.5553, 0.5272], ["O", 0.7711, 0.9513, 0.4657], ["O", 0.3932, 0.9394, 0.5816], ["Al", 0.8009, 0.5382, 0.1006], ["O", 0.844, 0.3574, 0.6875], ["O", 0.6255, 0.8993, 0.6533], ["O", 0.7449, 0.8993, 0.2158], ["O", 0.0507, 0.9841, 0.2725], ["O", 0.0979, 0.4695, 0.3219], ["Al", 0.5725, 0.2242, 0.2554], ["Y", 0.2991, 0.9782, 0.8479], ["O", 0.4675, 0.3417, 0.678], ["O", 0.4811, 0.5614, 0.5191], ["Al", 0.7962, 0.5278, 0.6568], ["Al", 0.1547, 0.3753, 0.4481], ["O", 0.6641, 0.4922, 0.0423], ["Al", 0.0217, 0.8257, 0.2835], ["Al", 0.5092, 0.0139, 0.6467], ["Y", 0.1775, 0.4215, 0.7415], ["O", 0.5576, 0.7766, 0.1298], ["O", 0.7983, 0.7002, 0.0802], ["O", 0.3026, 0.6042, 0.268], ["O", 0.2636, 0.874, 0.2061], ["Al", 0.0687, 0.4617, 0.9977], ["O", 0.9123, 0.4741, 0.0046], ["O", 0.8298, 0.5547, 0.5061], ["Al", 0.5508, 0.715, 0.2726], ["Al", 0.5504, 0.0819, 0.9253], ["O", 0.5077, 0.6983, 0.7179], ["O", 0.3598, 0.6875, 0.9336], ["O", 0.0299, 0.8219, 0.1244], ["O", 0.175, 0.1113, 0.1093], ["Al", 0.4131, 0.4699, 0.2951], ["Al", 0.3601, 0.6822, 0.7789], ["O", 0.2266, 0.2623, 0.5613], ["Al", 0.0348, 0.1754, 0.8202], ["Al", 0.1486, 0.9512, 0.1268], ["O", 0.7606, 0.6912, 0.7028], ["O", 0.6094, 0.9997, 0.0535], ["O", 0.6523, 0.7321, 0.3898], ["O", 0.2549, 0.798, 0.7531], ["Y", 0.0038, 0.6067, 0.4685], ["O", 0.8486, 0.9041, 0.7429], ["Y", 0.6725, 0.4909, 0.4144], ["O", 0.1185, 0.2265, 0.3287], ["Al", 0.4391, 0.3495, 0.8334], ["Al", 0.6873, 0.8462, 0.0637], ["O", 0.1312, 0.7626, 0.3764], ["Y", 0.9175, 0.3457, 0.3209], ["O", 0.1204, 0.5806, 0.0963], ["O", 0.9401, 0.0955, 0.9038], ["O", 0.3384, 0.5487, 0.6932], ["Al", 0.6432, 0.7718, 0.7605], ["O", 0.32, 0.4235, 0.4239], ["Al", 0.8261, 0.006, 0.8637], ["Al", 0.5093, 0.5157, 0.678], ["O", 0.535, 0.2565, 0.9229], ["Al", 0.9152, 0.7229, 0.7495], ["O", 0.8194, 0.9209, 0.0005], ["Al", 0.9015, 0.2652, 0.5706], ["O", 0.7705, 0.3041, 0.4601], ["O", 0.1864, 0.9132, 0.9798], ["O", 0.537, 0.5597, 0.2638], ["O", 0.0141, 0.7385, 0.6241], ["Al", 0.7695, 0.8345, 0.3571], ["O", 0.905, 0.7606, 0.3557], ["O", 0.5254, 0.3426, 0.3527], ["Al", 0.1996, 0.4948, 0.2017], ["O", 0.1667, 0.5117, 0.5536], ["O", 0.5081, 0.4915, 0.8456], ["O", 0.6534, 0.471, 0.643], ["O", 0.338, 0.4042, 0.1752], ["Y", 0.7791, 0.0874, 0.1415], ["O", 0.5592, 0.1403, 0.567], ["O", 0.8025, 0.488, 0.2516], ["Al", 0.6532, 0.3415, 0.995], ["O", 0.4739, 0.0449, 0.7917], ["O", 0.92, 0.1471, 0.4299], ["Al", 0.7623, 0.1297, 0.4471], ["O", 0.3083, 0.7157, 0.4927], ["O", 0.7854, 0.1247, 0.6119], ["O", 0.9111, 0.5499, 0.7647], ["Y", 0.6755, 0.2598, 0.7144], ["O", 0.6823, 0.1274, 0.3148], ["Y", 0.4195, 0.2602, 0.5058], ["Al", 0.1459, 0.1408, 0.6195], ["O", 0.9296, 0.2101, 0.1757]]}, "run_times": ["r²SCAN and HSE06 on the channel's crystal in our DFT code (8 atoms): 8 s on 16 vCPUs (Intel Xeon).", "melt and quench of the insulator on the channel with PET-MAD, 10 runs (290 atoms): 808 to 1,648 s each on 16 vCPUs (AMD EPYC, Intel Xeon).", "r²SCAN relaxation of the stack in our DFT code, 10 runs (386 atoms): 159 to 420 s each on 16 vCPUs (AMD EPYC, Intel Xeon).", "melt, quench and vibrations of the glass with PET-MAD, on its energy's gradient, 6 runs (115 atoms): 2,266 to 3,329 s each on 4 vCPUs (AMD EPYC, Intel Xeon).", "r²SCAN relaxation of the glass in our DFT code, 6 runs (115 atoms): 130 to 375 s each on 16 vCPUs (Intel Xeon).", "levels of the glass in our DFT code, once with HSE06 and twice with dielectric-dependent PBE0, 6 runs (115 atoms): 246 to 623 s each on 16 vCPUs (Intel Xeon)."]}